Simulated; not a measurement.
{"formula": "K2NaNiF6", "space_group": "I4/mmm", "property": "Bader charges", "method": {"name": "r²SCAN+U (U = 2.4 eV on Ni), with Bader's analysis of the density", "program": "our DFT code", "known_error": "In our tests on over 100 crystals, our DFT code's and VASP's mean charges of an element differed by 0.01 e in the median, and by about 0.3 e at most, in perchlorates, where our DFT code's match a calculation with all the electrons."}, "notes": ["Sites are numbered by element in the order of the structure's list, and are given only where an element's atoms differ by 0.05 e or more.", "A Bader charge is not an oxidation state: in a salt it's usually smaller, and in an alloy it also counts how the atoms share the space.", "Our own script averages the atoms' charges, and gives any maximum of the density on a bond between two like atoms of a non-metal or metalloid to those atoms.", "The remaining notes are on the crystal's structure and ground state.", "In our tests on five chlorides and bromides, the gap in r²SCAN with a U was up to 1.5 eV too narrow. We have tested no fluoride, whose gap may be several eV too narrow.", "r²SCAN+U can choose the wrong magnetic order, or give one to a crystal that really has none.", "With a U, an order of the d orbitals can distort a crystal far more than it really does."], "caution": "The crystal's structure or ground state is in some doubt; see the notes after the results.", "structure": {"cell": {"a": 5.828, "c": 7.991}, "sites": [["K", "4d", 0, 0.5, 0.25], ["Na", "2a", 0, 0, 0], ["Ni", "2b", 0, 0, 0.5], ["F", "4e", 0, 0, 0.2771], ["F", "8h", 0.2675, 0.2675, 0]], "relaxed_in": "r²SCAN+U (U = 2.4 eV on Ni)", "starting_structure": "a calculated one from the Materials Project"}, "values": {"mean_charges_e": {"K": 0.9, "Na": 0.9, "Ni": 1.74, "F": -0.74}, "charges_of_unlike_sites_e": {"F1": -0.69, "F2": -0.77}, "mean_basin_volumes_Å3": {"K": 18.3, "Na": 7.3, "Ni": 6.9, "F": 14.1}}, "ground_state": {"method": "r²SCAN+U", "program": "our DFT code", "energy_above_hull_meV_per_atom": 0, "magnetic_order": "ferromagnetic", "kind_of_order_is_decided_in_this_method": false}, "notes_on_the_results": {"notes": ["The remaining notes are on the crystal's structure and ground state.", "The crystal's relaxation began in space group Fm-3m with 10 atoms in the primitive cell, and didn't keep that symmetry.", "The magnetic order is undecided, since the lowest states are too close to rank with confidence.", "The gap depends on the order: in r²SCAN+U and on the same k-points, another state, with opposed spins and no net moment, has a gap that is 0.23 eV wider."]}, "run_times": {"this_property": ["Our DFT code, r²SCAN+U single point with Bader charges (10 atoms, 384 k-points, spin-polarised): 41 s on 4 vCPUs (AMD EPYC)."]}}